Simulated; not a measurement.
{"material": "amorphous Ta₇₇La₂₃ oxide", "family": "optical oxide films and glasses", "design": {"base": "Ta", "second": "La", "second_percent": 23, "third": null, "third_percent": 0, "fourth": null, "fourth_percent": 0}, "nominal_atomic_percent": {"La": 7.03, "O": 69.42, "Ta": 23.55}, "method": "One cell of this glass, which learned potentials quenched from the melt and DFT then relaxed. One cell's values scatter about the glass's. Springs kept the hot anions from pairing. So fast a quench leaves more disorder than a real glass has, and the composition may really crystallise or unmix. VASP then calculated the cells in r²SCAN+rVV10 at one k-point, without spin. A learned potential proposes how the ions follow a strain or a field, and directions in which it slides are pinned. That can leave one cell's modulus a fifth too high. The moduli are Voigt's averages, an upper bound. Neighbours are counted within 1.32 times the cation's usual distance to its three nearest anions, and their means are over the cations. The mean bond length averages each kind of bond's median. The formation energy is from the elements' crystals and molecules, with no correction. The electrons' responses are plain r²SCAN's. The spectrum is of independent electrons on a finer mesh, with the empty bands raised by HSE06's shift. Tauc's line is fitted where α is 30,000 to 200,000 per cm, and no gap is given where it ends well below the cells' lowest transitions. The index is at 633 nm, from ε∞ in a finite field, with that spectrum's dispersion.", "check_against_measurements": {"summary": "Against measurements on dense films and bulk glasses of oxides and oxynitrides, this method's mean error, and its root-mean-square error in a change, were: density 1% low and 5% (45 cases); Young's modulus 18% low and 21% (29 cases); index 1% high and 3% (34 cases); dielectric constant κ 3% low and 37% (76 cases); Tauc gap 13% low and 23% (31 cases, and 1 with no value). Over amorphous materials of all sorts, they were 1% high and 2% for 50 bond lengths, and 1% high and 13% for 53 coordination numbers. No formation energy or thermal conductivity was compared.", "properties": {"density": {"bar": "met", "least_change_taken_as_resolved": "12%"}, "Young's modulus": {"bar": "missed, with an error in a change of 21% (23% among films), against a bar of 11% and 64% for predicting no change", "least_change_taken_as_resolved": "26%"}, "refractive index": {"bar": "missed, with an error in a change of 4.1% among films, against a bar of 3.5% and 19% for predicting no change", "least_change_taken_as_resolved": "7%"}, "dielectric constant κ": {"bar": "missed, with an error in a change of 37% (45% among films), against a bar of 15% and 90% for predicting no change", "least_change_taken_as_resolved": "57%"}, "Tauc gap": {"bar": "missed, with an error in a change of 23%, against a bar of 9% and 39% for predicting no change", "least_change_taken_as_resolved": "26%"}, "mean bond length": {"bar": "missed, with an error in a change of 2.7% among films, against a bar of 2% and 22% for predicting no change", "least_change_taken_as_resolved": "4%"}, "mean coordination number": {"bar": "missed, with an error in a change of 13% (15% among films), against a bar of 10% and 69% for predicting no change", "least_change_taken_as_resolved": "17%"}}}, "atoms_in_the_cell": {"La": 7, "O": 68, "Ta": 23}, "density_g_per_cm3": 7.703, "youngs_modulus_gpa": 97.566, "mean_coordination": 6.267, "mean_bond_length_angstrom": 2.13, "formation_energy_ev_per_atom": -3.239, "static_dielectric_constant": 22.579, "refractive_index": 2.12, "tauc_gap_ev": 4.73, "bulk_modulus_gpa": 73.028, "shear_modulus_gpa": 38.191, "electronic_dielectric_constant": 4.325, "hse06_gap_between_levels_at_gamma_ev": 4.771, "failures": [], "structure_from_the_learned_potential": {"cubic_cell_side_angstrom": 11.205, "positions_angstrom": {"La": [[2.436, 2.678, 2.1], [10.036, 10.191, 1.034], [2.503, 7.101, 7.99], [7.904, 3.732, 5.932], [10.694, 4.454, 7.996], [6.738, 8.632, 10.205], [4.49, 8.821, 4.6]], "O": [[3.852, 8.123, 2.313], [3.243, 4.301, 10.214], [0.816, 1.325, 0.688], [3.97, 7.054, 6.074], [7.908, 1.483, 9.504], [2.893, 1.273, 6.303], [5.101, 7.238, 0.224], [0.283, 6.584, 0.597], [4.338, 2.184, 8.201], [7.97, 6.363, 10.907], [9.801, 8.347, 10.318], [0.966, 8.712, 8.393], [7.787, 10.445, 0.201], [1.688, 4.217, 4.105], [8.413, 4.304, 8.791], [4.815, 9.802, 11.092], [7.604, 3.114, 0.552], [3.257, 5.513, 1.385], [4.233, 3.203, 5.275], [9.205, 2.033, 7.13], [5.043, 10.923, 6.396], [6.013, 5.075, 6.465], [9.071, 7.97, 1.828], [0.155, 10.69, 10.007], [1.088, 5.54, 9.339], [5.952, 1.357, 4.571], [8.676, 10.185, 3.099], [0.314, 6.537, 3.94], [7.808, 11.036, 5.895], [2.613, 7.349, 10.6], [6.178, 10.677, 8.702], [7.129, 3.835, 3.758], [4.52, 8.473, 8.625], [6.582, 2.018, 7.073], [6.872, 7.895, 5.181], [0.767, 2.991, 6.78], [4.69, 5.803, 3.785], [5.874, 4.109, 9.853], [9.665, 4.507, 11.185], [6.133, 4.894, 1.352], [2.971, 10.97, 9.186], [0.102, 0.229, 5.583], [10.964, 2.88, 2.729], [0.535, 6.435, 6.692], [8.994, 1.525, 4.216], [2.861, 4.732, 6.632], [3.058, 1.744, 10.923], [2.177, 10.005, 0.615], [11.013, 2.674, 9.689], [2.988, 10.563, 4.065], [9.186, 10.555, 8.353], [1.014, 4.034, 0.746], [5.632, 1.634, 10.938], [7.098, 1.255, 2.175], [9.273, 7.901, 4.665], [9.882, 8.383, 7.07], [7.315, 7.831, 8.139], [2.971, 9.741, 6.736], [11.161, 11.137, 2.822], [10.168, 4.187, 5.093], [1.06, 9.002, 5.232], [8.807, 5.847, 6.616], [9.656, 5.394, 2.41], [6.392, 9.873, 3.682], [6.534, 7.421, 2.541], [1.613, 1.729, 4.233], [4.642, 2.843, 2.376], [9.418, 1.342, 0.573]], "Ta": [[1.846, 0.201, 10.66], [8.168, 7.545, 6.577], [4.431, 2.79, 9.922], [2.173, 3.115, 5.685], [7.451, 1.086, 0.062], [7.479, 0.282, 4.087], [4.965, 6.239, 1.902], [10.507, 9.26, 8.868], [8.08, 0.748, 7.699], [6.44, 3.121, 2.253], [7.629, 4.542, 10.4], [3.629, 8.589, 0.504], [11.014, 4.679, 3.612], [1.977, 10.841, 5.532], [10.875, 1.226, 3.996], [10.695, 2.776, 0.226], [1.934, 5.508, 11.021], [4.453, 5.297, 5.605], [7.802, 8.448, 3.432], [4.432, 10.231, 8.186], [11.104, 7.619, 5.428], [9.677, 6.42, 0.832], [4.958, 1.602, 6.213]]}}, "structure_relaxed_by_dft": {"cubic_cell_side_angstrom": 11.028, "positions_angstrom": {"La": [[2.702, 1.049, 2.226], [10.086, 10.115, 1.265], [2.527, 7.181, 7.88], [8.053, 3.694, 5.571], [10.72, 4.25, 7.996], [6.778, 8.323, 10.234], [4.498, 9.146, 4.882]], "O": [[3.843, 8.31, 2.258], [3.187, 4.231, 10.324], [0.714, 1.059, 0.897], [4.375, 7.236, 6.291], [7.9, 1.989, 9.359], [3.024, 1.519, 5.598], [4.965, 7.272, 0.19], [0.209, 6.51, 0.479], [4.238, 1.898, 8.253], [7.779, 5.853, 10.757], [9.371, 7.905, 10.058], [0.744, 8.56, 8.211], [7.743, 10.208, 0.337], [2.058, 4.668, 4.017], [8.306, 4.362, 8.201], [4.665, 9.97, 10.844], [7.506, 3.036, 0.587], [2.982, 5.869, 1.497], [4.604, 3.459, 5.526], [9.286, 2.032, 6.937], [4.832, 10.743, 6.875], [6.565, 5.52, 6.158], [8.949, 7.867, 1.737], [10.911, 10.306, 9.967], [1.229, 5.448, 9.192], [5.537, 0.859, 4.588], [8.666, 9.98, 3.282], [0.124, 6.136, 3.747], [7.626, 10.979, 5.873], [2.512, 7.368, 10.426], [6.394, 0.014, 9.199], [6.801, 3.653, 3.628], [4.592, 8.655, 8.638], [6.579, 2.161, 6.882], [6.752, 8.156, 5.221], [1.155, 3.184, 6.619], [4.597, 6.043, 3.829], [5.795, 3.958, 9.512], [9.746, 4.105, 10.492], [5.528, 4.695, 1.311], [2.63, 10.73, 8.897], [0.311, 0.588, 5.798], [10.36, 2.624, 2.38], [0.733, 6.241, 6.572], [8.742, 1.544, 4.207], [3.128, 5.013, 6.552], [2.968, 1.554, 10.752], [2.052, 10.03, 0.567], [0.414, 2.111, 9.703], [2.682, 10.324, 3.799], [8.926, 10.436, 8.28], [0.967, 4.041, 1.138], [5.473, 1.782, 0.086], [6.94, 1.127, 2.157], [8.785, 7.212, 4.452], [9.471, 8.105, 6.913], [7.138, 7.543, 8.099], [2.446, 9.293, 6.214], [0.144, 0.082, 3.3], [10.343, 3.637, 4.622], [0.16, 8.688, 4.779], [9.242, 5.688, 6.253], [9.611, 5.084, 2.109], [6.259, 9.693, 3.362], [6.529, 7.171, 2.368], [1.384, 2.443, 3.804], [4.356, 2.534, 2.534], [9.235, 1.209, 0.413]], "Ta": [[1.392, 0.476, 10.135], [7.782, 7.108, 6.465], [4.285, 2.77, 9.928], [2.477, 3.416, 5.419], [7.291, 0.981, 10.953], [7.293, 0.254, 3.936], [4.796, 6.31, 1.873], [10.073, 8.935, 8.666], [7.996, 0.895, 7.547], [6.095, 2.994, 2.093], [7.642, 4.088, 9.889], [3.439, 8.694, 0.488], [0.345, 4.324, 3.116], [1.299, 10.143, 5.06], [10.65, 1.599, 4.31], [10.54, 2.619, 0.459], [1.837, 5.546, 10.987], [4.727, 5.552, 5.607], [7.667, 8.271, 3.347], [4.542, 10.451, 8.783], [10.605, 6.94, 5.34], [9.407, 6.289, 0.758], [4.837, 1.578, 6.227]]}}, "run_times": ["melt and quench on the learned potential PET-MAD-S 1.6 (with VASP's single points, to correct its pressure), 6 runs (98 atoms): 5,559 to 6,025 s each on 4 vCPUs (AMD EPYC).", "r²SCAN+rVV10 relaxation in VASP, 6 runs (98 atoms): 1,122 to 6,409 s each on 16 vCPUs (AMD EPYC).", "r²SCAN response to a field in VASP, 4 runs (98 atoms): 1,746 to 3,825 s each on 16 vCPUs (AMD EPYC, Intel Xeon).", "r²SCAN+rVV10 force constants in VASP, 4 runs (98 atoms): 890 to 1,407 s each on 16 vCPUs (AMD EPYC, Intel Xeon).", "r²SCAN+rVV10 elastic constants in VASP, 6 runs (98 atoms): 1,095 to 2,349 s each on 16 vCPUs (AMD EPYC, Intel Xeon).", "HSE06 levels in VASP, 4 runs (98 atoms): 413 to 500 s each on 16 vCPUs (AMD EPYC).", "r²SCAN optical spectrum in VASP, 4 runs (98 atoms): 1,024 to 1,294 s each on 16 vCPUs (AMD EPYC)."]}